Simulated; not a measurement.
{"formula": "Hf6Rh7Al16", "space_group": "Fm-3m", "property": "surface energy and work function", "of": {"face": "(1 0 0)", "terminations": ["4 Al, with Hf at 0.28 Å beneath it as cut", "4 Al, with Hf4Rh3 at 1.46 Å beneath it as cut"]}, "method": {"name": "r²SCAN on a slab", "program": "dft", "known_error": "In our r²SCAN tests, work functions were 0.2 eV too low on average and up to 0.7 (37 faces of 16 crystals), and five elements' mean surface energies within 21% of measurement; compounds' are untested."}, "notes": ["The surface stress is rough: in our test on one face of a metal, it went from 0.8 to 1.9 N/m with the mesh and the thickness.", "The cut breaks 16.1 Al–Al (2.76 Å), 16.1 Hf–Al (2.83 to 3.14 Å), 16.1 Rh–Al (2.49 to 2.69 Å), 5.4 Hf–Hf (3.22 Å) and 5.4 Hf–Rh (3.15 Å) bonds per nm², for the two new faces together.", "The slab's two sides differ, so its energy and stress are their means, and any pair of numbers is in the order of the terminations.", "The slab is bare and stoichiometric. A learned potential (PET-OMat) chose its cut and starting positions, from which r²SCAN relaxed it, with its middle held. A reconstruction may have been missed, and no other thickness was tried.", "The values leave out spin–orbit coupling."], "values": {"mean_surface_energy_J_per_m2": 2.08, "work_function_eV": [4.27, 4.11], "mean_tensile_surface_stress_averaged_over_directions_N_per_m": 1.2, "outer_atoms_move_out_from_slab_middle_A": [{"Al": -0.05}, {"Al": -0.26}]}, "structure": {"cell": {"a": 12.216}, "sites": [["Hf", "24e", 0.3137, 0, 0], ["Rh", "4a", 0, 0, 0], ["Rh", "24d", 0, 0.25, 0.25], ["Al", "32f", 0.1195, 0.1195, 0.1195], ["Al", "32f", 0.3369, 0.3369, 0.3369]], "relaxed_in": "r²SCAN", "starting_structure": "a calculated one from the Materials Project", "slab": {"atoms": 58, "thickness_A": 12.2, "surface_cell": {"a": 8.64, "b": 8.64, "gamma": 90.0}}}, "ground_state": {"method": "r²SCAN", "program": "dft", "energy_above_hull_meV_per_atom": 0, "magnetic_order": "none"}, "run_times": {"this_property": ["The learned potential PET-OMat, first guess at the structure, which DFT may not use (29 atoms): 10 s on 4 vCPUs (AMD EPYC).", "The learned potential PET-OMat, screening and relaxations of candidate slabs, 4 runs: from 67 s (at most 112 atoms, 1 face) to 2.1 min (at most 179 atoms, 3 faces) on 16 vCPUs, summing to 5.6 min.", "r²SCAN relaxation in a fixed cell, 4 runs (cell with vacuum): from 53 s (58 atoms, 25 k-points, 6 steps) to 4.0 min (87 atoms, 15 k-points, 7 steps) on 16 vCPUs (AMD EPYC), summing to 8.4 min.", "r²SCAN single point, 7 runs: from 59 s (58 atoms, 49 k-points, cell with vacuum) to 3.3 min (87 atoms, 35 k-points, cell with vacuum) on 16 vCPUs (AMD EPYC), summing to 12 min.", "Together these used 7.1 vCPU-hours.", "These runs were for 4 cuts of its faces together."]}}